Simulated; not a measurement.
{"title": "Electromigration: the electrons' wind on Ta as it jumps into a vacancy of Ta2Si", "method": "Plane-wave PAW DFT, at 570 eV with a Fermi–Dirac smearing of 0.1 eV and no spin–orbit coupling, in a cell of 96 sites at the cold lattice. r²SCAN relaxed this named jump's ends, from shaken starts, and its path, by a nudged elastic band of five images that also tried three routes to the side, and searched its start and top for lower electronic states. Other routes through the crystal weren't searched here. On a spline through that band, and with no further relaxation, 13 images gave self-consistent Hamiltonians on 4×4×4 k-points, which the program projected on s, p and d orbitals on 2×2×2. The highest energy is that of a parabola through the top three. The wind is from our own script, and not from that program. It sets each Hamiltonian into the infinite crystal, solves for the scattered waves at the Fermi level (broadened by 0.06 eV) to all orders, fills them as a current would with one relaxation time for all, and sums their work on the atom and its yielding neighbours. Between images it interpolates the Hamiltonians by a cubic, and takes more points of that wherever the force peaks. PBEsol, RPBE and LAK take the same path, scaled to each one's own volume of the crystal, and start from the same spin state. This is a jump in the bulk, whereas atoms in a thin line mostly move along its boundaries and faces. LAK's energies aren't given.", "our tests": "From cells of 64 sites to ones of 108 or 125, r²SCAN's K changed by 1 to 11% for the own atoms of Al, Cu and Mo, by 9 µΩ·cm (over half of a value near zero) for Rh's, and by 40% for Ni in NiAl. From about 100 sites to twice as many, it changed by 7% for that jump and by 4% for one of Al in CuAl2. Twice as many images changed it by 2% or less for Mn in Cu and Nb in Al3Nb, by 3 and 12 µΩ·cm (17% and nearly all, of values near zero) for Ir in IrAl and Rh in RhSi, and by 6 to 48% for Co in Cu, Rh, Ir, W and Co2Si, whose electronic state seems to switch on the way. A band of 11 images changed it by at most 5% in five crooked jumps, and twice the broadening raised Mo's by 11%. On unrelaxed jumps in PBEsol, a rough second route through the program's own linear response gave the force at the top within about 15% in Cu and Al and 35% in Mo. The single relaxation time is untested, and matters most where electrons and holes nearly cancel.", "lab check": "This method missed its lab check. Against 14 firmly measured effective charges times resistivities, nearly all in noble or simple metals, the main method had the wrong sign in 1 (sodium, whose cold cell distorted), and erred by a factor of 1.7 on average, with a wrong sign counted as tenfold. Against 14 less certain ones it had the wrong sign in 4, and the factor was 3.3. In transition metals its sign was wrong in 3 of 4. Most measurements include the direct force, and laboratories differ severalfold. We found none for Ru, Mo, Rh, Ir, W or a compound.", "host": {"formula": "Ta2Si", "structure": "CuAl2 type", "space group": "I4/mcm (140)", "a, b and c in r²SCAN, Å": [6.166, 6.166, 5.052]}, "jump": {"sites": "from the Ta site to another", "length, Å": 3.26, "in units of a, b and c": [0.5, 0.17, 0.0], "its path, in r²SCAN": "With its copies this jump leads only within layers."}, "result": {"about": "K is the current's work over the whole jump, divided by the jump's length, the charge e and the current density. It's negative where the atom is pushed along the electrons' flow, towards the anode, and K over the metal's resistivity is the wind's part of this jump's effective charge Z*. The field's direct force isn't in it. An element's measured Z* combines all the jumps that carry it through the crystal, and a solute's also has the flow of vacancies around it.", "the wind's coefficient K, in µΩ·cm, for a current along the jump": {"r²SCAN": -56, "PBEsol": -97, "RPBE": -72, "LAK": -30}, "K with the Fermi level 0.05 eV lower and higher, in r²SCAN": [-65, -57], "direction": "As calculated, with the current along the jump, the wind pushes it along the electrons' flow in each method, and their range is 105% of their mean. K's real sign may be the opposite, since this method often had the wrong sign against the few, uncertain measurements in transition metals.", "the size of its mean force at 10 MA/cm², in r²SCAN, eV/µm": 0.056, "the highest energy over the start, with no current, eV": {"r²SCAN": 4.55, "PBEsol": 4.44, "RPBE": 4.25}, "rates": {"about": "The common logarithm of (kT/h) exp(−E/kT), per second, for this jump once the vacancy is there, with the highest energy as E. The prefactor is assumed, so it may be a power of ten or two off. In our tests, larger cells changed such barriers by up to 7%, or by up to about 2.5 powers of ten at 105 °C.", "105 °C": {"r²SCAN": -47.7, "PBEsol": -46.3, "RPBE": -43.7}, "400 °C": {"r²SCAN": -20.9, "PBEsol": -20.1, "RPBE": -18.7}}}, "along the path, in r²SCAN": {"the atom's progress along the jump at each image, Å": [0.0, 0.21, 0.45, 0.74, 1.05, 1.37, 1.68, 1.99, 2.3, 2.6, 2.88, 3.12, 3.33], "energy at each image, eV": [0.0, 0.24, 0.96, 2.16, 3.5, 4.38, 4.54, 4.19, 3.39, 2.25, 1.11, 0.3, 0.0], "K in each stretch between images, µΩ·cm": [-343, -487, -399, -176, 55, 173, 31, -72, 7, 216, 208, 33], "its nearest atoms in r²SCAN, Å": {"at the start": ["2 Si at 2.62", "2 Si at 2.64", "1 Ta at 2.86", "2 Ta at 2.93"], "at the top": ["2 Si at 2.46", "1 Ta at 2.56", "2 Ta at 2.70", "1 Si at 2.95"]}, "the whole defect's resistivity, µΩ·cm per at.%": {"by our script, with Ziman's formula, along the jump": {"at the start": 70.0, "at the middle image": 113.0}}}, "series": ["The electrons' wind on the host atoms in conductors for wiring"], "structures, in r²SCAN": {"crystal": {"primitive vectors, Å": [[-3.0832, 3.0832, 2.5259], [3.0832, -3.0832, 2.5259], [3.0832, 3.0832, -2.5259]], "atoms, Å": ["Ta 2.0756 1.0075 0", "Ta 2.0756 -1.0075 2.5259", "Ta 1.0075 2.0756 2.5259", "Ta 1.0075 4.0907 0", "Si 0 0 3.7888", "Si 0 0 1.2629"], "supercell, in primitive vectors": [[0, 2, 2], [-2, 0, -2], [-1, -1, 2]]}, "the jump's two sites, Å": [[2.0756, 1.0075, 0.0], [5.1588, 2.0756, 0.0]], "the atom and its nearest at the start, from its first site": ["Ta -0.003 0.003 0", "Si -2.064 -1 -1.263", "Si -2.066 -0.998 1.262", "Si 1.099 2.068 1.23", "Si 1.099 2.068 -1.23", "Ta 2.018 -2.017 0", "Ta -1.057 1.097 -2.508", "Ta -1.058 1.096 2.508", "Ta 2.037 0.022 -2.496", "Ta 2.037 0.022 2.498", "Ta 0.022 -1.993 2.536", "Ta -1.029 3.063 0.001", "Ta 0.023 -1.992 -2.541", "Ta -1.064 -3.08 0.001", "Ta -3.082 1.088 -0.003", "Si 4.084 -0.916 -1.23", "Si 4.083 -0.915 1.23", "Si 1.016 -4.078 -1.263", "Si 1.018 -4.081 1.262"], "the atom and its nearest at the top, from its first site": ["Ta 1.603 0.291 0.002", "Si 1.03 2.243 1.385", "Si 1.028 2.242 -1.384", "Ta 2.03 -2.236 0.001", "Ta 2 0.046 2.659", "Ta 2.001 0.047 -2.657", "Si 3.992 -0.916 1.239", "Si 3.994 -0.918 -1.239", "Ta -1.007 1.061 2.458", "Ta -1.008 1.061 -2.457", "Ta 0.058 -2.001 2.477", "Ta 0.057 -2.001 -2.481", "Ta -1.024 3.065 0.002", "Ta 2.015 4.21 -0.001", "Si -1.984 -0.993 1.224", "Si -1.982 -0.994 -1.225", "Ta 3.122 3.119 2.575", "Ta 3.121 3.117 -2.575", "Si 1.003 2.146 3.826", "Si 1.003 2.144 -3.826", "Ta 4.992 2.977 0.002"]}, "run_times": ["r²SCAN relaxation of the perfect crystal (6 atoms): 27 s on 8 vCPUs (AMD EPYC).", "r²SCAN relaxations and nudged elastic band in the DFT code (95 atoms): 27,912 s on 16 vCPUs (Intel Xeon).", "r²SCAN single points along a jump, with their models in local orbitals, in the DFT code (95 atoms): 6,571 s on 16 vCPUs (AMD EPYC).", "PBEsol stresses of the perfect crystal, for its volume, in the DFT code (6 atoms): 37 s on 8 vCPUs (AMD EPYC).", "PBEsol single points along a jump, with their models in local orbitals, in the DFT code (95 atoms): 6,442 s on 16 vCPUs (Intel Xeon 6975P-C).", "RPBE stresses of the perfect crystal, for its volume, in the DFT code (6 atoms): 36 s on 8 vCPUs (AMD EPYC).", "RPBE single points along a jump, with their models in local orbitals, in the DFT code (95 atoms): 7,021 s on 16 vCPUs (Intel Xeon 6975P-C).", "LAK stresses of the perfect crystal, for its volume, in the DFT code (6 atoms): 70 s on 8 vCPUs (AMD EPYC).", "LAK single points along a jump, with their models in local orbitals, in the DFT code (95 atoms): 7,912 s on 16 vCPUs (Intel Xeon 6975P-C).", "r²SCAN residual resistivity in the DFT code (95 atoms): 647 s on 16 vCPUs (AMD EPYC 9755)."]}